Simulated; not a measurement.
{"formula": "BaNi(SO4)2", "space_group": "C2/m", "property": "relaxed structure and formation energy", "method": {"name": "r²SCAN+U (U = 2.4 eV on Ni)", "program": "dft", "known_error": "On oxides and halides with a U in our tests, it missed measured formation enthalpies by 0.03 eV per atom and volumes by 1% on average. Its competing phases and elements may have used any of our builds. Put on one zero, their energies agreed within 0.13 meV per atom in nine of ten, but about one magnetic run in fifty ended in another state."}, "notes": ["A learned potential took the relaxation's first steps, and DFT finished it. No distortion of lower symmetry was looked for, except any that an order of spins or orbitals brings, so the crystal may be unstable against one.", "The hull is built from a list of measured and predicted phases of these elements, in the same method. Most of those were relaxed by a learned potential and then loosely by DFT, which in a few left the potential's cell as it was.", "The energies of the metals with a U, and of O₂, F₂ and Cl₂, each have a shift that is fitted to measured formation enthalpies.", "A label such as O1 counts that element's sites, in the structure's order.", "The formation energy is relative to bcc Ba, Ni's fitted energy, orthorhombic S₈ and O₂'s fitted energy.", "Our list of phases has no other structure of this formula, so none was compared.", "Its gap is called direct or indirect in the zone of the magnetic cell, which is twice as large as the crystal's primitive cell and folds its bands.", "In our tests on oxides of divalent Mn or Ni, the gap in r²SCAN with a U was mostly too narrow, by up to 1.8 eV.", "r²SCAN+U can choose the wrong magnetic order, or give one to a crystal that really has none."], "values": {"formation_energy_eV_per_atom": -2.02, "energy_above_hull_meV_per_atom": 16, "band_gap_eV": 4.48, "gap_is_direct": false, "least_direct_gap_eV": 4.52, "density_g_per_cm3": 3.93, "volume_Å3_per_atom": 13.68, "magnetic_order": "antiferromagnetic", "kind_of_order_is_decided_in_this_method": true, "net_moment_μB_per_formula_unit": 0.0, "dimensions_of_bonding": 3, "is_polar": false, "nearest_neighbours_Å": {"S–O": 1.45, "Ni–O": 2.01, "Ba–O": 2.74}, "neighbours": {"Ba": "10 O (4 at 2.74, 2 at 2.82 and 4 at 3.11 Å)", "Ni": "6 O (2 at 2.01 and 4 at 2.07 Å) [NiO₆ octahedron, angles 85 to 95°]", "S": "4 O (1 at 1.45 and 3 at 1.49 Å)", "O1": "1 S at 1.45 Å and 1 Ni at 2.01 Å (S–O–Ni 146°)", "O2": "1 S at 1.49 Å and 3 Ba (1 at 2.82 and 2 at 3.11 Å)", "O3": "1 S at 1.49 Å, 1 Ni at 2.07 Å (S–O–Ni 132°) and 1 Ba at 2.74 Å"}, "shortest_distances_of_other_pairs_Å": {"Ba–Ni": 3.87}, "lowest_mixture_of_other_formulas": [{"formula": "BaSO4", "space_group": "Pnma", "share_of_atoms": 0.5, "formation_energy_eV_per_atom": -2.551, "structure_is_from": "the Materials Project"}, {"formula": "NiSO4", "space_group": "Cmcm", "share_of_atoms": 0.5, "formation_energy_eV_per_atom": -1.521, "structure_is_from": "the Materials Project"}], "energy_above_that_mixture_meV_per_atom": 16}, "structure": {"cell": {"a": 8.174, "b": 5.219, "c": 7.735, "beta": 95.56}, "sites": [["Ba", "2a", 0, 0, 0], ["Ni", "2c", 0, 0, 0.5], ["S", "4i", 0.375, 0, 0.7051], ["O", "4i", 0.2444, 0, 0.5641], ["O", "4i", 0.3157, 0, 0.8813], ["O", "8j", 0.02, 0.268, 0.3053]], "relaxed_in": "r²SCAN+U (U = 2.4 eV on Ni)", "before_relaxation": {"source": "a calculated one from the Alexandria database", "space_group": "C2/m", "cell": {"a": 8.39, "b": 5.234, "c": 7.842, "beta": 94.36}, "sites": [["Ba", "2a", 0, 0, 0], ["Ni", "2c", 0, 0, 0.5], ["S", "4i", 0.3683, 0, 0.7083], ["O", "4i", 0.238, 0, 0.5743], ["O", "4i", 0.3138, 0, 0.8862], ["O", "8j", 0.0293, 0.267, 0.3061]]}}, "notes_on_the_results": {"notes": ["Through its 10 O, Ba shares edges with 6 Ba, 2 Ni and 4 S, and corners with 2 S. Through its 6 O, Ni shares edges with 2 Ba, and corners with 6 S. Through its 4 O, S shares edges with 2 Ba, and corners with 1 Ba and 3 Ni.", "The relaxed crystal is itself among the listed phases, one from Alexandria.", "Occupations of the d shells' natural orbitals, out of 1 for each spin, with U = 2.4 eV on Ni: Ni, majority 1.00 × 3, 0.99 × 2 and minority 1.00 × 3, 0.11 × 2."]}, "run_times": {"relaxation_and_ground_state": ["The learned potential PET-OMat, first guess at the structure, which DFT may not use (12 atoms): 11 s on 4 vCPUs (AMD EPYC).", "r²SCAN+U single point, 10 runs: from 9 s (12 atoms, 48 k-points, spin-polarised, light settings) to 19 s (24 atoms, 24 k-points, spin-polarised, light settings) on 4 vCPUs (AMD EPYC), summing to 2.2 min.", "r²SCAN+U single point, 4 runs (spin-polarised): from 12 s (24 atoms, 24 k-points, light settings) to 32 s (24 atoms, 128 k-points) on 16 vCPUs (AMD EPYC), summing to 72 s.", "r²SCAN+U relaxation (12 atoms, 63 k-points, spin-polarised, 8 steps): 18 s on 16 vCPUs (AMD EPYC).", "r²SCAN+U single point with band energies, 3 runs (24 atoms, 128 k-points, spin-polarised): from 39 s (bands at 30 k-points) to 62 s (bands at 146 k-points) on 16 vCPUs (AMD EPYC), summing to 2.5 min.", "Together these used 74 vCPU-minutes."]}}